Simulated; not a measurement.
{"what": "Modifying a surface, as before an etch: added O, on bare Ta(110)", "coverage": "6 O atoms in the cell, which is 6.5 per nm², or 1/2 for each (1×1) cell of the unreconstructed face", "series": "The coverage changes, through 1, 3, 4, 6, 9, 12, 18 and 24 in the cell.", "method": "Plane-wave PAW DFT in our DFT code, with a smooth cutoff centred on 570 eV, a shifted 3×4 mesh, a dipole correction, and Gaussian smearing of 0.2 eV, extrapolated to zero. Slabs and gases were relaxed in r²SCAN+rVV10. RPBE and rev-vdW-DF2 are single points on the r²SCAN+rVV10 structures and lattice, and of those only rev-vdW-DF2 has dispersion. The cell keeps the untreated lattice, so a modified layer can be strained. Energies have no zero-point, thermal or spin–orbit terms, and none is a barrier. Each slab's energy had a search for lower electronic states, spin-polarised ones included. Each gas is the lowest of a few shapes, in each functional's own lowest spin, which needn't be the measured ground state.", "starting_surface": "Ta₆₀, over 92.0 Å². The slab was cut from the bulk crystal, with 5 atomic layers. The lowest 2 are held at the bulk's places.", "search": "Basin hopping with short anneals, on the learned potentials PET-MAD-XS and PET-MAD-S (1.6), which have no spin, tried 10,847 structures, with the added atoms on the surface, in its bonds and beneath it. The surface's own atoms could move, but none was added or lost. A structure didn't count if a molecule had come off, if two like added atoms had bonded, if one lay among the held atoms, or if it stood over 6 Å above the starting top. DFT calculated 16 of them and relaxed 16, with PET-MAD-S choosing the optimiser's steps. DFT ranked them without spin, apart from the few that had a search for lower states. The lowest in this cell needn't be the real surface's form, nor one that it can reach.", "known_errors": "This kind's check against measurements passed for structures, and missed for energies and levels. In r²SCAN+rVV10, 25 bond lengths of adatoms on metals, Si and Ge were off by a mean 1.3% (0.03 Å), and the commonest site was right in all 30 layers, though for I on Ni(100) the lowest structure was a rebuilt one, and not the measured overlayer. It overbound H, O, Cl and I on metals by a mean 12% of the bond to the free atom (0.41 eV in 14 cases, against a mark of 8%), and by 28% in the four with a halogen. On those 14, rev-vdW-DF2 erred by 12% and RPBE by 5%. They take the lowest calculated coverage, which can be below the measured one. In r²SCAN+rVV10, eight changes of a work function, ionisation energy or electron affinity were off by a mean 38% (0.51 eV, against a mark of 25%), and 11 of 12 measured signs were right. The largest error was 87% (2.6 eV), for O on diamond, where the search found a rebuilt layer that the real surface needn't have. Against nine measured enthalpies of reactions among main-group gases, the bare electronic energies were off by a mean 2% (0.16 eV) in r²SCAN+rVV10, 8% in RPBE, 5% in rev-vdW-DF2 and 2% in HSE06. Against four of tungsten's fluorides, which also lack spin–orbit coupling, r²SCAN+rVV10 overbound by a mean 7% (0.9 eV). Removal energies haven't been checked against measurements, and aren't etch rates. They can jump by several eV between coverages, with how well the hole heals. Of about 1,600 whose remaining atoms another calculation also reached, a fifth were over 10% lower with the rest in its lowest known form. RPBE's removal energies can be far below the others'. In one test each on Si, TiN and HfO₂, relaxing the slabs in RPBE at its own volume raised them by 1, 5 and 19% (up to 0.65 eV), which closed under a fifth of that difference. A second search, twice as hard and from another seed, ended over 0.05 eV a cell above or below the first in 3 of 78 plain overlayers, and in 33 of 76 rebuilt layers. Those 33 differed by a median 3% of the mean reaction energy (0.04 eV), and four by over 10%. On the same structures and one k-point, VASP differed from our DFT code by a mean 0.7% in both 173 reaction energies (0.01 eV) and 100 removal energies (0.03 eV).", "lowest_structure_in_r²SCAN+rVV10": "The added atoms lie on the surface, and break none of its back bonds.", "reaction_energies_eV (negative is downhill)": [{"reaction": "1/2 O₂(g) → O(surface)", "mean_from_the_starting_surface": {"r²SCAN+rVV10": -5.32, "RPBE": -4.53, "rev-vdW-DF2": -5.02}, "methods_on_its_sign": "they agree", "mean_from_4_to_6_in_the_cell": {"r²SCAN+rVV10": -5.15, "RPBE": -4.35, "rev-vdW-DF2": -4.86}}, {"reaction": "O(g) → O(surface)", "mean_from_the_starting_surface": {"r²SCAN+rVV10": -8.15, "RPBE": -7.43, "rev-vdW-DF2": -8.1}, "methods_on_its_sign": "they agree"}, {"reaction": "H₂O(g) → O(surface) + H₂(g)", "mean_from_the_starting_surface": {"r²SCAN+rVV10": -2.83, "RPBE": -2.17, "rev-vdW-DF2": -2.59}, "methods_on_its_sign": "they agree"}], "taking_off_an_atom": {"about": "The energy to take one atom of the surface into the gas, alone or with ligands from within 5 Å. PET-MAD-S ranked up to 12 unlike atoms that have enough within that reach, mostly with only their own and the nearest others, and DFT relaxed what the easiest of those left behind. That had no further search, so each value is an upper bound on its reaction's energy in this cell. A lone atom was taken from a modified site. Bonds and moves are net changes, since a like atom can drop into the hole. Only these products were tried.", "from_this_surface": [{"leaves_as": "Ta(g)", "its_unpaired_electrons_in_r²SCAN+rVV10": 3, "energy_eV": {"r²SCAN+rVV10": 8.8, "RPBE": 7.78, "rev-vdW-DF2": 8.77}, "methods_on_the_sign": "they agree", "bonds_cut": {"Ta–Ta": 6, "Ta–O": 1}, "net_bonds_gained_by_the_rest": {"Ta–O": 1}, "atoms_tried": 11, "largest_move_of_the_rest_Å": 1.84}, {"leaves_as": "TaO₂(g)", "its_unpaired_electrons_in_r²SCAN+rVV10": 1, "energy_eV": {"r²SCAN+rVV10": 9.69, "RPBE": 7.33, "rev-vdW-DF2": 8.8}, "methods_on_the_sign": "they agree", "bonds_cut": {"Ta–Ta": 6, "Ta–O": 5}, "its_ligands": "It had 1 of its 2 ligands, and took 1 from other atoms.", "atoms_tried": 12, "largest_move_of_the_rest_Å": 0.24, "with_the_rest_in_its_lowest_known_form": {"about": "Another calculation reached a lower structure of the remaining atoms, by taking Ta off the surface with added O (4 in the cell). Getting there from this one may take several hops, which weren't calculated.", "energy_eV": {"r²SCAN+rVV10": 9.41, "RPBE": 7.14, "rev-vdW-DF2": 8.43}}}], "from_the_starting_surface": [{"leaves_as": "Ta(g)", "its_unpaired_electrons_in_r²SCAN+rVV10": 3, "energy_eV": {"r²SCAN+rVV10": 9.87, "RPBE": 8.85, "rev-vdW-DF2": 9.7}, "methods_on_the_sign": "they agree", "bonds_cut": {"Ta–Ta": 6}, "atoms_tried": 2, "largest_move_of_the_rest_Å": 0.15}]}, "the_modified_layer": {"about": "All in r²SCAN+rVV10, as means over each group. For the surface's own atoms, two numbers are the values before and after the modification. Bonds are judged by distance. A back bond joins two of the starting surface's atoms, other than H and terminal groups, and counts as broken once it's 25% longer or another atom has gone into it. ICOHP (more negative for a stronger covalent bond, and not a bond energy) and the bond order ICOBI come from our DFT code's own, still provisional projection, and compare only between bonds of the same elements. Bader's charges are left out where their basins are in doubt. Löwdin's depend on the projection, and show only trends.", "added_atoms": [{"atoms": "5 O, bonded to 3 Ta", "height_over_those_Å": 1.05, "Bader_charge_e": -1.26, "Löwdin_charge_e": -0.62, "O–Ta": {"length_Å": 2.039, "range_Å": [2.0, 2.1], "ICOHP_eV": -4.78, "ICOBI": 0.58}}, {"atoms": "1 O, bonded to 3 Ta", "height_over_those_Å": 1.07, "Bader_charge_e": -1.26, "Löwdin_charge_e": -0.63, "O–Ta": {"length_Å": 2.048, "range_Å": [2.0, 2.13], "ICOHP_eV": -4.74, "ICOBI": 0.58}}], "lowest_and_highest_added_atom_over_the_starting_top_Å": [1.14, 1.24], "mean_distance_to_the_nearest_like_added_atom_Å": {"O": 2.96}, "the_surface's_atoms": [{"atoms": "4 Ta, bonded to 1 O of the added atoms", "rise_Å": 0.04, "Bader_charge_e": [-0.12, 0.34], "change_of_Löwdin_charge_e": 0.26, "back_bonds_an_atom": {"before": 6.0, "kept": 6.0}, "kept_back_bonds": {"to": "Ta", "length_Å": [2.825, 2.824], "ICOHP_eV": [-2.38, -2.21], "ICOBI": [0.576, 0.505]}}, {"atoms": "7 Ta, bonded to 2 O of the added atoms", "rise_Å": 0.17, "Bader_charge_e": [-0.12, 0.72], "change_of_Löwdin_charge_e": 0.48, "back_bonds_an_atom": {"before": 6.0, "kept": 6.0}, "kept_back_bonds": {"to": "Ta", "length_Å": [2.825, 2.889], "ICOHP_eV": [-2.38, -1.85], "ICOBI": [0.576, 0.416]}}], "broken_back_bonds_in_the_cell": 0}, "levels_eV": {"work_function_before_and_after": {"r²SCAN+rVV10": [4.94, 4.47], "RPBE": [4.63, 4.21], "rev-vdW-DF2": [4.93, 4.64]}, "its_change": {"r²SCAN+rVV10": -0.47, "RPBE": -0.42, "rev-vdW-DF2": -0.29}}, "other_structures": {"others_that_r²SCAN+rVV10_relaxed_to_within_0.01_to_0.2_eV_a_cell": 7, "some_with_other_sites_or_bonds (which needn't be the next lowest)": [{"r²SCAN+rVV10_energy_above_this_one_eV_a_cell": 0.96, "added_atoms": "5 O bonded to 3 Ta; 1 O bonded to 6 Ta, with at least one of those over 0.6 Å above it. Broken bonds of the surface's own: 0."}]}, "structure": {"about": "Relaxed in r²SCAN+rVV10, in Cartesian Å, and without its 36 deepest atoms.", "cell": [[10.924, 0.0, 0.0], [-3.972, 8.427, 0.0], [0.0, 0.0, 29.0]], "added": ["O -2.12 4.77 12.44", "O 7.13 7.79 12.42", "O 1.36 4.98 12.40", "O 3.62 7.68 12.38", "O 5.09 0.65 12.37", "O 0.66 2.13 12.35"], "others": ["Ta 5.40 7.73 11.44", "Ta 2.54 6.28 11.43", "Ta -0.41 4.98 11.42", "Ta 7.93 6.26 11.41", "Ta 6.85 0.85 11.31", "Ta 1.97 3.34 11.30", "Ta 7.50 3.54 11.29", "Ta 1.47 0.55 11.28", "Ta 4.43 2.25 11.27", "Ta 0.05 7.80 11.24", "Ta -0.98 2.09 11.17", "Ta 5.04 4.94 11.10", "Ta -1.49 7.02 9.02", "Ta 2.97 1.41 9.01", "Ta 5.97 2.82 9.00", "Ta 3.47 4.21 8.99", "Ta 8.43 1.40 8.97", "Ta -1.98 4.21 8.97", "Ta 5.46 0.00 8.97", "Ta 1.00 5.64 8.96", "Ta 6.46 5.63 8.95", "Ta 0.49 2.80 8.95", "Ta 6.94 8.42 8.95", "Ta 3.96 7.03 8.94"]}, "second_code": {"method": "r²SCAN+rVV10 single points on the same structures, in our DFT code and in VASP (600 eV), in eV. Both use one k-point, so they compare the codes and aren't converged values.", "1/2 O₂(g) → O(surface)": {"our DFT code": -5.43, "VASP": -5.45}}, "run_times": ["r²SCAN+rVV10 relaxation of the starting surface in our DFT code, with other functionals' single points (60 atoms): 2,063 s on 32 vCPUs (Intel Xeon).", "r²SCAN+rVV10 relaxations of a gas in our DFT code, with other functionals' single points, 6 runs (1 to 3 atoms): 29 to 800 s each on 8 vCPUs (AMD EPYC).", "relaxations with the treatment undone, on the learned potential PET-MAD-S (1.6): 15 s on 32 vCPUs (AMD EPYC 9755).", "r²SCAN+rVV10 relaxations of the surfaces that products leave behind, in our DFT code, with other functionals' single points, 2 runs (59 to 63 atoms): 3,716 to 5,093 s each on 32 vCPUs (AMD EPYC, Intel Xeon).", "basin hopping on the learned potentials PET-MAD-XS and PET-MAD-S (1.6), 2 runs (66 atoms): 712 to 765 s each on 16 vCPUs (AMD EPYC).", "r²SCAN+rVV10 relaxations of a coverage's candidates in our DFT code, with other functionals' single points (66 atoms): 9,692 s on 32 vCPUs (AMD EPYC).", "single point with r²SCAN+rVV10 in our DFT code, 2 runs (60 to 66 atoms): 961 to 1,671 s each on 16 vCPUs (Intel Xeon)."]}